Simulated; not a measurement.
{"formula": "HgCd2Te3", "space_group": "Cmc2_1", "property": "lattice thermal conductivity", "of": {"temperature_K": 600}, "method": {"name": "the phonons' Boltzmann equation with three-phonon, four-phonon and isotope scattering, and wave-like tunnelling between branches, on forces from r²SCAN+rVV10", "program": "The DFT code, phono3py 4.13 and FourPhonon 1.3, with our own scripts for the force constants", "known_error": "In our tests near 300 K, some in PBEsol, crystals that were too anharmonic for this method or had imaginary modes came out at 0.3 to 4 times the measured value."}, "notes": ["Hg and Cd are ordered here on sites with like surroundings, over which a real sample may mix them at random. The conductivity is the ordered model's. Scattering by disorder is left out, so the disordered alloy's may be several times lower, above all where it mixes unlike masses.", "An element's sites are numbered in the order in which the structure lists them.", "Wavevectors q are in the reciprocal axes of the conventional cell.", "The values leave out spin–orbit coupling.", "The remaining notes are on the crystal's structure and ground state.", "The ground state's two gaps alone don't show whether spin–orbit coupling has inverted the bands.", "Without spin–orbit coupling, a narrow gap in r²SCAN+rVV10 of a compound of Sb, Te, Hg or Tl can be too wide as well as too narrow.", "With spin–orbit coupling a gap in r²SCAN+rVV10 is usually too narrow, unless the bands are inverted, so it needn't be nearer the real one than the gap without."], "caution": "Some of these results are doubtful; see the notes after them.", "structure": {"cell": {"a": 13.802, "b": 7.971, "c": 7.563}, "sites": [["Hg", "4a", 0, 0.1668, 0], ["Cd", "8b", 0.1669, 0.3333, 0.4988], ["Te", "4a", 0, 0.167, 0.374], ["Te", "8b", 0.1669, 0.3338, 0.8723]], "relaxed_in": "r²SCAN+rVV10", "starting_structure": "a calculated one from the Open Quantum Materials Database"}, "values": {"conductivity_W_per_m_K": null}, "ground_state": {"method": "r²SCAN+rVV10", "program": "dft", "energy_above_hull_meV_per_atom": 8, "magnetic_order": "none"}, "notes_on_the_results": {"notes": ["The conductivity isn't settled, since in displacements as large as thermal motion's at 600 K the cubic forces are 37.0% of the harmonic ones, and we trust force constants of the lattice at rest only up to 30%. The fitted force constants give no imaginary phonon.", "Its phonons' widths are on average 14.8% of their frequencies, where we trust this perturbation theory only up to 8%. Without four-phonon scattering, whose calculated rates are unsure once they are so high, the mean width would be 7.5%. The solution itself came to 0.42 W/(m K), as a mean over directions. That and the figures below may be far off, and count as no values. In our tests, crystals that were too anharmonic mostly came out at 0.4 to 0.9 times their measured conductivities, but CuI at 4 times. The force constants were fitted to the forces in 118 randomly displaced supercells, with Born charges found by perturbation theory with r²SCAN.", "By direction, the solution came to 0.40 W/(m K) along a, 0.39 along b and 0.45 along c.", "The heat capacity is 1.19 MJ/(m³ K). In displacements as large as classical thermal motion's, the cubic forces are 37% of the harmonic ones. The strongest bonds set that figure, which says little of a loosely held atom. Over all the modes, most of which carry little heat, the phonons' widths are on average 14.8% of their frequencies, and would be 7.5% without four-phonon scattering. Four-phonon collisions make 43% of the scattering of those that carry the heat.", "Half of the heat is carried by phonons below 17 cm⁻¹, and nine tenths below 74, in a spectrum that reaches 160 and whose widest gap runs from 106 to 121. Half is carried by free paths of over 8.2 nm, in modes that hold 0.60% of the heat capacity. Half is carried by phonons that are faster than 1.3 km/s, and half by those that live longer than 5.6 ps. These medians follow whichever modes still carry the heat, so more scattering can raise them.", "By frequency, in steps of 10 cm⁻¹ from zero, the shares of the heat are 25, 28, 6, 8, 5, 8, 7, 5 and 4%, with 3% above 90. By branch, counted from the lowest at each wavevector, the first 6 carry 25, 27, 3, 1, 2 and 1%, and the other 30 together 41%.", "These are the 8 modes with the largest shares of the heat on this mesh of 810 wavevectors, each with its number of equivalent wavevectors, its frequency, speed and lifetime, and their joint share: branch 2 at q = (1/5, 1/9, 1/9), ×8, 12 cm⁻¹, 1.5 km/s, 28 ps, 3.2%; branch 2 at q = (0, 1/9, 0), ×2, 6 cm⁻¹, 1.4 km/s, 110 ps, 3.2%; branch 2 at q = (1/5, 0, 0), ×2, 7 cm⁻¹, 1.4 km/s, 92 ps, 2.9%; branch 1 at q = (1/5, 0, 0), ×2, 7 cm⁻¹, 1.4 km/s, 95 ps, 2.9%; branch 1 at q = (1/5, 0, 1/9), ×4, 9 cm⁻¹, 1.3 km/s, 60 ps, 2.8%; branch 1 at q = (0, 0, 1/9), ×2, 6 cm⁻¹, 1.2 km/s, 110 ps, 2.8%; branch 2 at q = (0, 0, 1/9), ×2, 6 cm⁻¹, 1.2 km/s, 110 ps, 2.8%; branch 2 at q = (0, 1/9, 1/9), ×4, 11 cm⁻¹, 1.6 km/s, 35 ps, 2.6%. The modes nearest Γ also stand for the longer waves that the mesh misses, so their shares, and those of the lowest frequencies, depend on the mesh. The four-phonon rates are sampled at random, so the lifetime and share of a mode that is scattered mostly that way can be far off.", "It would be 97% higher without four-phonon scattering, the same with one isotope of each element, and the same by relaxation times, which treat every collision as resisting the flow. The rise without four-phonon scattering is more than those collisions' share suggests, partly since it rests on modes with little other scattering, which are sampled coarsely. Tunnelling between modes gives 34% of it, or 0.14 W/(m K), which is left out of the shares of the heat above. Our own correction for the longest sound waves, which phono3py's mesh samples poorly, gives 9% of the conductivity. In grains of 100 nm, whose walls scatter every phonon, it is 0.36 W/(m K), or 86% as much. That includes 0.14 W/(m K) of tunnelling, which was calculated again with the walls' scattering added to the modes' widths. Of the heat in those grains, tunnelling aside, half is carried below 32 cm⁻¹ and nine tenths below 78, and the lowest three branches carry 44%. With tunnelling, the conductivity within such a grain is 0.34 W/(m K) along a, 0.34 along b and 0.39 along c. Tunnelling isn't calculated again for the mean values without four-phonon scattering and with one isotope of each element, but is held at 0.14 W/(m K).", "By the fitted force constants, the lowest optical mode at Γ is 19 cm⁻¹, moving the atoms mostly along b, with 52% of its kinetic energy on Hg, 32% on Te (17% on Te1 and 15% on Te2) and 16% on Cd; and the lowest mode of the waves that double the cell, at q = (0, 0, 1/2), is 18 cm⁻¹, with 59% of its kinetic energy on Hg, 31% on Te (16% on Te2 and 15% on Te1) and 10% on Cd. Under 40 cm⁻¹ the fit can be off by tens of cm⁻¹, and can hide a weak instability. A mode can be low because its atoms are heavy, so these shares needn't show which atom is held most loosely.", "At 600 K its phonons are strongly damped. Heat then also shifts their frequencies, which is left out, and can change the value by a third or more.", "A separate calculation of its harmonic spectrum, by frozen waves, found no imaginary mode at its own wavevectors."]}, "run_times": {"this_property": ["Drawing of randomly displaced supercells: 1 s on 4 vCPUs (AMD EPYC).", "r²SCAN+rVV10 single point, 122 runs: from 8 s (36 atoms, 4 k-points) to 63 s (60 atoms, 12 k-points) on 16 vCPUs (AMD EPYC), summing to 38 min.", "r²SCAN DFPT permittivity and Born charges with their ground state (12 atoms, 90 k-points, further k-points of its own for the field's response): 2.2 min on 16 vCPUs (AMD EPYC).", "phono3py and FourPhonon, phonon Boltzmann transport with three-phonon scattering and randomly sampled four-phonon processes, after a fit of force constants to given forces (12 atoms, 810 three-phonon q-points): 3.9 min on 16 vCPUs (AMD EPYC).", "Together these used 12 vCPU-hours."]}}